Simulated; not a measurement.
{"formula": "Cu2Ga3Al", "space_group": "P-4m2", "property": "plasma frequency and Fermi velocity", "method": {"name": "r²SCAN", "program": "The DFT code and BoltzTraP2 26.3.1", "known_error": "In our tests on 28 metals, its plasma frequencies missed the measured ones by 13% in the median and were mostly too high, most of all in the magnets Fe and FeSn, at 1.7 and 2.6 times the measured."}, "notes": ["BoltzTraP2 interpolated the bands from 205 irreducible k-points. The sums over the Fermi surface are at 300 K, without spin–orbit coupling. The plasma frequency is Drude's, unscreened. All electrons are taken to have one mean free path λ, which isn't calculated. Correlations that make electrons heavier are left out."], "values": {"plasma_frequency_eV": 8.21, "rms_fermi_velocity_1e5_m_per_s": 11.9, "resistivity_times_mean_free_path_1e-16_ohm_m2": 9.13, "lowest_plasma_frequency_eV": 7.86, "highest_plasma_frequency_eV": 8.39, "resistivity_times_mean_free_path_along_best_axis_1e-16_ohm_m2": 8.75, "resistivity_times_mean_free_path_along_worst_axis_1e-16_ohm_m2": 10.0}, "structure": {"cell": {"a": 4.058, "c": 5.723}, "sites": [["Cu", "2g", 0, 0.5, 0.2514], ["Ga", "1a", 0, 0, 0], ["Ga", "1b", 0.5, 0.5, 0], ["Ga", "1c", 0.5, 0.5, 0.5], ["Al", "1d", 0, 0, 0.5]], "relaxed_in": "r²SCAN", "starting_structure": "a calculated one from the Open Quantum Materials Database"}, "ground_state": {"method": "r²SCAN", "program": "dft", "energy_above_hull_meV_per_atom": 5, "magnetic_order": "none"}, "notes_on_the_results": {"notes": ["The plasma frequency is 8.39 eV in the ab plane and 7.86 along c, with a root mean square of 8.21. On their own k-mesh, these sums have 0.29 states per eV and atom at the Fermi level.", "The resistivity times λ is 8.75 × 10⁻¹⁶ Ω m² in the ab plane and 10.0 along c, with a harmonic mean of 9.13."]}, "run_times": {"this_property": ["r²SCAN single point with band energies, 3 runs (6 atoms, 490 k-points): from 12 s (bands at 90 k-points) to 30 s (bands at 320 k-points) on 4 vCPUs (AMD EPYC), summing to 59 s.", "BoltzTraP2, band interpolation and Boltzmann transport, 2 runs (6 atoms, 6 bands): 9 s (90 irreducible k-points) and 11 s (205 irreducible k-points) on 4 vCPUs (AMD EPYC).", "Together these used 5.3 vCPU-minutes."]}}